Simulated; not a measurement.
{"material": "amorphous Hf₇₉Zr₂₁ oxide", "family": "amorphous high-κ oxides", "design": {"base": "Hf", "second": "Zr", "second_percent": 21, "third": null, "third_percent": 0, "fourth": null, "fourth_percent": 0, "nitrogen": 0}, "nominal_atomic_percent": {"Hf": 26.33, "O": 66.67, "Zr": 7.0}, "method": "One cell of this glass, which learned potentials quenched from the melt and DFT then relaxed. One cell's values scatter about the glass's. Springs kept the hot anions from pairing. So fast a quench leaves more disorder than a real glass has, and the composition may really crystallise or unmix. VASP then calculated the cells in r²SCAN+rVV10 at one k-point, without spin. A cell counts as relaxed if no force is over 0.15 eV/Å. A learned potential proposes how the ions follow a strain or a field, and directions in which it slides are pinned. That can leave one cell's modulus a fifth too high. The moduli are Voigt's averages, an upper bound. Neighbours are counted within 1.32 times the cation's usual distance to its three nearest anions, and their means are over the cations. The mean bond length averages each kind of bond's median. The formation energy is from the elements' crystals and molecules, whose runs had their own cutoff and k-meshes, with no correction. The electrons' responses are plain r²SCAN's. The spectrum is of independent electrons on a finer mesh, with the empty bands raised by HSE06's shift. Tauc's line is fitted where α is 30,000 to 200,000 per cm, and no gap is given where it ends well below the cells' lowest transitions. The index is at 633 nm, from ε∞ in a finite field, with that spectrum's dispersion.", "check_against_measurements": {"summary": "Against measurements on dense films and bulk glasses of oxides and oxynitrides, this method's mean error, and its root-mean-square error in a change, were: density 1% low and 5% (45 cases); Young's modulus 18% low and 21% (29 cases); index 1% high and 3% (34 cases); dielectric constant κ 3% low and 37% (76 cases); Tauc gap 13% low and 23% (31 cases, and 1 with no value). Over amorphous materials of all sorts, they were 1% high and 2% for 50 bond lengths, and 1% high and 13% for 53 coordination numbers. No formation energy or thermal conductivity was compared.", "properties": {"density": {"bar": "met", "least_change_taken_as_resolved": "12%"}, "Young's modulus": {"bar": "missed, with an error in a change of 21% (23% among films), against a bar of 11% and 64% for predicting no change", "least_change_taken_as_resolved": "26%"}, "refractive index": {"bar": "missed, with an error in a change of 4.1% among films, against a bar of 3.5% and 19% for predicting no change", "least_change_taken_as_resolved": "7%"}, "dielectric constant κ": {"bar": "missed, with an error in a change of 37% (45% among films), against a bar of 15% and 90% for predicting no change", "least_change_taken_as_resolved": "57%"}, "Tauc gap": {"bar": "missed, with an error in a change of 23%, against a bar of 9% and 39% for predicting no change", "least_change_taken_as_resolved": "26%"}, "mean bond length": {"bar": "missed, with an error in a change of 2.7% among films, against a bar of 2% and 22% for predicting no change", "least_change_taken_as_resolved": "4%"}, "mean coordination number": {"bar": "missed, with an error in a change of 13% (15% among films), against a bar of 10% and 69% for predicting no change", "least_change_taken_as_resolved": "17%"}}}, "atoms_in_the_cell": {"Hf": 26, "O": 66, "Zr": 7}, "density_g_per_cm3": 8.669, "youngs_modulus_gpa": 159.436, "mean_coordination": 6.394, "mean_bond_length_angstrom": 2.12, "formation_energy_ev_per_atom": -3.711, "static_dielectric_constant": 20.113, "refractive_index": 2.123, "tauc_gap_ev": 5.193, "bulk_modulus_gpa": 135.675, "shear_modulus_gpa": 61.127, "electronic_dielectric_constant": 4.368, "hse06_gap_between_levels_at_gamma_ev": 5.017, "failures": [], "structure_from_the_learned_potential": {"cubic_cell_side_angstrom": 10.684, "positions_angstrom": {"Hf": [[5.315, 4.287, 3.868], [4.344, 3.536, 9.434], [1.653, 7.87, 8.917], [4.91, 1.113, 1.453], [8.777, 8.878, 10.091], [6.97, 8.556, 7.221], [8.956, 9.148, 4.415], [0.589, 5.668, 4.287], [1.704, 8.838, 4.988], [10.07, 1.701, 4.78], [0.464, 8.46, 1.942], [1.506, 2.761, 7.099], [8.613, 0.831, 1.995], [6.347, 0.762, 4.643], [4.959, 9.01, 9.878], [9.554, 6.64, 7.51], [3.22, 1.193, 4.33], [8.06, 5.406, 4.52], [7.302, 7.263, 1.79], [1.08, 4.664, 9.71], [1.308, 2.828, 2.112], [1.892, 0.213, 10.175], [3.283, 5.871, 0.993], [10.28, 10.042, 7.303], [5.566, 7.553, 4.531], [7.687, 3.4, 6.98]], "O": [[3.609, 10.382, 0.666], [6.695, 0.796, 2.438], [6.381, 6.032, 3.388], [1.277, 1.985, 4.061], [9.675, 9.842, 2.552], [5.628, 7.542, 8.57], [8.878, 0.057, 0.123], [1.658, 6.46, 10.438], [8.235, 2.219, 8.661], [0.794, 1.491, 0.58], [4.768, 0.291, 5.654], [6.667, 4.317, 5.546], [2.687, 4.203, 8.203], [4.775, 5.402, 10.22], [4.976, 1.81, 8.336], [3.124, 7.024, 7.876], [10.548, 10.173, 5.19], [7.5, 5.565, 0.588], [9.024, 8.501, 6.429], [3.723, 8.356, 4.424], [3.182, 2.236, 6.167], [9.669, 5.961, 5.629], [5.997, 4.2, 8.329], [5.132, 2.677, 0.309], [7.028, 1.522, 6.447], [4.208, 4.909, 2.401], [1.466, 4.667, 2.806], [10.265, 8.327, 8.816], [6.862, 6.928, 6.014], [2.418, 10.553, 5.747], [0.627, 6.038, 8.178], [5.678, 8.271, 2.601], [2.431, 1.49, 8.644], [5.919, 0.085, 10.427], [9.102, 3.331, 5.477], [1.123, 8.777, 7.038], [2.584, 3.975, 0.191], [0.168, 3.208, 8.638], [3.087, 9.564, 8.89], [0.032, 1.416, 6.69], [3.103, 1.955, 2.264], [0.113, 0.29, 9.048], [1.159, 9.098, 0.106], [1.353, 4.358, 5.802], [6.788, 9.354, 5.137], [6.88, 8.339, 0.121], [9.537, 5.225, 3.096], [4.438, 10.631, 3.177], [1.845, 6.816, 5.377], [8.304, 2.397, 0.635], [4.102, 7.773, 0.524], [0.084, 7.802, 3.899], [9.86, 2.341, 2.715], [10.446, 3.936, 0.432], [5.038, 2.314, 4.054], [8.189, 7.511, 3.589], [4.437, 5.704, 5.184], [2.216, 7.305, 2.205], [7.289, 3.812, 3.079], [5.552, 9.95, 7.922], [8.439, 0.562, 4.242], [8.171, 10.043, 8.247], [8.417, 5.057, 8.075], [9.32, 7.756, 1.011], [1.801, 9.718, 3.025], [8.02, 7.415, 8.671]], "Zr": [[8.624, 4.11, 1.623], [3.64, 8.895, 2.326], [6.715, 0.878, 8.723], [9.836, 1.984, 9.93], [6.62, 5.866, 9.282], [2.95, 5.633, 6.561], [3.749, 0.41, 7.346]]}}, "structure_relaxed_by_dft": {"cubic_cell_side_angstrom": 10.666, "positions_angstrom": {"Hf": [[5.32, 4.273, 3.855], [4.312, 3.505, 9.404], [1.644, 7.872, 8.914], [4.901, 1.11, 1.467], [8.759, 8.848, 10.072], [6.961, 8.546, 7.207], [8.941, 9.13, 4.405], [0.595, 5.67, 4.273], [1.699, 8.827, 4.988], [10.045, 1.705, 4.767], [0.462, 8.439, 1.936], [1.506, 2.77, 7.077], [8.603, 0.829, 1.985], [6.337, 0.748, 4.626], [4.944, 8.985, 9.865], [9.536, 6.635, 7.488], [3.209, 1.181, 4.329], [8.062, 5.378, 4.518], [7.29, 7.235, 1.782], [1.067, 4.666, 9.68], [1.307, 2.819, 2.108], [1.904, 0.228, 10.171], [3.26, 5.846, 0.988], [10.263, 10.031, 7.291], [5.56, 7.528, 4.518], [7.641, 3.389, 6.975]], "O": [[3.593, 10.361, 0.683], [6.689, 0.783, 2.434], [6.388, 6.009, 3.38], [1.275, 1.995, 4.067], [9.662, 9.824, 2.536], [5.614, 7.535, 8.552], [8.852, 0.059, 0.1], [1.632, 6.454, 10.434], [8.218, 2.226, 8.649], [0.779, 1.479, 0.594], [4.761, 0.288, 5.65], [6.641, 4.313, 5.535], [2.668, 4.213, 8.186], [4.751, 5.378, 10.197], [5.01, 1.812, 8.318], [3.119, 7.015, 7.88], [10.532, 10.165, 5.184], [7.487, 5.548, 0.58], [9.009, 8.483, 6.411], [3.717, 8.344, 4.429], [3.196, 2.231, 6.164], [9.669, 5.956, 5.612], [5.963, 4.198, 8.288], [5.114, 2.658, 0.298], [7.036, 1.51, 6.423], [4.204, 4.921, 2.402], [1.459, 4.668, 2.774], [10.243, 8.307, 8.799], [6.852, 6.916, 6.009], [2.411, 10.535, 5.762], [0.627, 6.034, 8.155], [5.656, 8.238, 2.585], [2.478, 1.548, 8.68], [5.898, 0.07, 10.439], [9.072, 3.344, 5.459], [1.112, 8.747, 7.029], [2.565, 3.955, 0.183], [0.171, 3.198, 8.612], [3.072, 9.562, 8.879], [0.035, 1.42, 6.675], [3.094, 1.943, 2.262], [0.15, 0.291, 9.023], [1.148, 9.092, 0.114], [1.359, 4.353, 5.776], [6.781, 9.343, 5.125], [6.863, 8.317, 0.115], [9.525, 5.233, 3.077], [4.44, 10.602, 3.185], [1.847, 6.811, 5.366], [8.286, 2.382, 0.634], [4.074, 7.752, 0.516], [0.073, 7.8, 3.899], [9.846, 2.346, 2.71], [10.42, 3.922, 0.416], [5.028, 2.298, 4.022], [8.16, 7.506, 3.584], [4.435, 5.702, 5.165], [2.2, 7.286, 2.217], [7.282, 3.791, 3.071], [5.553, 9.941, 7.926], [8.427, 0.563, 4.218], [8.175, 10.021, 8.231], [8.4, 5.048, 8.045], [9.306, 7.736, 1.013], [1.792, 9.706, 3.031], [8.004, 7.403, 8.658]], "Zr": [[8.622, 4.098, 1.613], [3.63, 8.872, 2.333], [6.723, 0.864, 8.752], [9.826, 1.979, 9.905], [6.594, 5.847, 9.264], [2.952, 5.637, 6.551], [3.763, 0.42, 7.342]]}}, "run_times": ["melt and quench on the learned potential PET-MAD-S 1.6 (with VASP's single points, to correct its pressure), 6 runs (99 to 102 atoms): 3,876 to 9,460 s each on 4 vCPUs (AMD EPYC, Intel Xeon).", "r²SCAN+rVV10 relaxation in VASP, 6 runs (99 to 102 atoms): 251 to 1,698 s each on 16 vCPUs (AMD EPYC, Intel Xeon).", "r²SCAN response to a field in VASP, 4 runs (99 to 102 atoms): 1,055 to 2,051 s each on 16 vCPUs (AMD EPYC, Intel Xeon).", "r²SCAN+rVV10 force constants in VASP, 4 runs (99 to 102 atoms): 820 to 1,633 s each on 16 vCPUs (AMD EPYC, Intel Xeon).", "r²SCAN+rVV10 elastic constants in VASP, 6 runs (99 to 102 atoms): 1,097 to 1,461 s each on 16 vCPUs (AMD EPYC, Intel Xeon).", "HSE06 levels in VASP, 4 runs (99 to 102 atoms): 182 to 304 s each on 16 vCPUs (AMD EPYC, Intel Xeon).", "r²SCAN optical spectrum in VASP, 4 runs (99 to 102 atoms): 573 to 910 s each on 16 vCPUs (AMD EPYC)."]}